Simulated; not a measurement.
{"formula": "Sr3Mg2P4", "space_group": "C2/m", "property": "effective masses", "method": {"name": "r²SCAN without spin–orbit coupling or phonons, as the bare bands' conductivity masses, averaged over each edge's carriers at 300 K", "program": "The DFT code and BoltzTraP2 26.3.1", "known_error": "Our tests don't cover masses that fail their checks, or that are from a gap under 0.1 eV."}, "notes": ["Carrier masses, by BoltzTraP2 on the DFT code's bands in r²SCAN without spin–orbit coupling, whose gap is 0.08 eV. They are averaged over the carriers in all of a band edge's valleys at 300 K, with one relaxation time. Below, k is in the reciprocal axes of the conventional cell. The figures in these notes are only a guide, and aren't given as values."], "caution": "Some of these results are doubtful; see the notes after them.", "values": {"electron_mass_mₑ": null, "hole_mass_mₑ": null}, "structure": {"cell": {"a": 16.018, "b": 4.337, "c": 6.852, "beta": 111.89}, "sites": [["Sr", "2a", 0, 0, 0], ["Sr", "4i", 0.1397, 0, 0.5598], ["Mg", "4i", 0.3249, 0, 0.0229], ["P", "4i", 0.207, 0, 0.1927], ["P", "4i", 0.4893, 0, 0.3266]], "relaxed_in": "r²SCAN", "starting_structure": "a calculated one from the Alexandria database"}, "ground_state": {"method": "r²SCAN", "program": "dft", "energy_above_hull_meV_per_atom": 47, "magnetic_order": "none"}, "notes_on_the_results": {"notes": ["Electrons, whose edge lies at a point near k = (0.43, 0, −0.5): 0.23 mₑ along c, 0.58 along b and 13.1 normal to the bc plane, with a harmonic mean of 0.49. Their density-of-states mass, with all bands and valleys, is 1.22 mₑ. At the edge's own wavevector, the next band lies 1.61 eV higher. Among the states within 0.1 eV of the edge, that vertical distance falls to about 1.32 eV.", "Holes, whose edge lies at the zone-boundary point k = (1, 0, −0.5): 0.23 mₑ along b, 0.46 at 11° from c and 1.83 at 11° from the normal to the bc plane, with a harmonic mean of 0.42. Their density-of-states mass, with all bands and valleys, is 0.54 mₑ. At the edge's own wavevector, the next band lies 0.97 eV lower. Among the states within 0.1 eV of the edge, that vertical distance falls to about 0.65 eV.", "With a gap under 0.1 eV the masses are unsure, since a slight error in the levels could close it, or change a light mass greatly.", "The remaining notes are on the crystal's structure and ground state.", "In r²SCAN, a gap as narrow as this crystal's is often half the real one, or less."]}, "run_times": {"this_property": ["r²SCAN single point with band energies, 2 runs (9 atoms, 120 k-points): 8 s (bands at 1 k-point) and 15 s (bands at 72 k-points) on 4 vCPUs (AMD EPYC).", "r²SCAN single point with band energies, 5 runs (9 atoms, 120 k-points): from 8 s (bands at 263 k-points) to 11 s (bands at 120 k-points) on 16 vCPUs (AMD EPYC), summing to 48 s.", "BoltzTraP2, band interpolation and Boltzmann transport (9 atoms, 2 bands, 583 irreducible k-points): 29 s on 4 vCPUs (AMD EPYC).", "Together these used 16 vCPU-minutes."]}}